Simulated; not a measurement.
{"series": "The ions of CoBrₙ, in the gas", "what_changes": "the number of Br ligands, n", "about": "These values are gathered from the members' own records, and the series may have further members that aren't given here. A pair of members is compared in the methods that have both. The methods disagree on it if two put it in opposite orders, each by more than any stated margin, and it's otherwise too close to tell if one is within that margin. Signs are counted likewise. A percentage is null where the mean size is within the margin. Agreement between methods doesn't show that they're right.", "quantities": [{"quantity": "the vertical ionisation energy, in eV", "methods_and_checks": ["Single points in PySCF, in a triple-zeta basis with diffuse functions (quadruple zeta for CCSD(T)), on ωB97X-D3(BJ) structures, with a shared spin–orbit shift and, unless the value is vertical, zero-point energy. A member may never have been made. The check that follows covers only the members that are marked as within it. On 24 measured vertical ionisation energies of transition metals' compounds (d⁰ and d¹⁰ halides and oxides, metallocenes and two carbonyls), ωB97M-V is off by a mean of 0.22 eV (2.3%), which passes the limit of 5% that was set beforehand, as do its trends."], "members": [{"member": "CoBr", "note": "The lowest state of CoBr⁺ at the neutral's structure differs from the neutral's by more than one electron's orbital, so a spectrum's first strong band may be another's. In the reference determinant of B2GP-PLYP-D3(BJ), CoBr is a mixture of spins (⟨S²⟩ is 2.90, against 2.00 for a pure triplet), which makes B2GP-PLYP-D3(BJ) less sure. Its own record has more doubts.", "ωB97M-V": 8.67, "PBE0-D3(BJ)": 8.48, "r²SCAN-D4": 8.56, "B2GP-PLYP-D3(BJ)": 8.11, "CCSD(T)": 8.56}, {"member": "CoBr2", "ωB97M-V": 10.51, "PBE0-D3(BJ)": 10.01, "r²SCAN-D4": 9.56, "B2GP-PLYP-D3(BJ)": 10.08, "CCSD(T)": 10.22}, {"member": "CoBr3", "ωB97M-V": 10.24, "PBE0-D3(BJ)": 10.11, "r²SCAN-D4": 10.08, "B2GP-PLYP-D3(BJ)": 10.04, "CCSD(T)": 10.32}], "agreement": {"margin": 0.05, "all methods": {"on_each_member's_sign": {"agree": 3, "disagree": 0}, "on_each_pair's_order": {"agree": 2, "disagree": 1}}, "PBE0-D3(BJ) against ωB97M-V": {"on_each_member's_sign": {"agree": 3, "disagree": 0}, "on_each_pair's_order": {"agree": 2, "disagree": 1}, "mean_difference": -0.273, "mean_absolute_difference_as_percent_of_the_mean_size": 2.8, "mean_absolute_difference_in_changes_between_members_as_percent_of_their_mean_size": 20.1}, "r²SCAN-D4 against ωB97M-V": {"on_each_member's_sign": {"agree": 3, "disagree": 0}, "on_each_pair's_order": {"agree": 2, "disagree": 1}, "mean_difference": -0.407, "mean_absolute_difference_as_percent_of_the_mean_size": 4.1, "mean_absolute_difference_in_changes_between_members_as_percent_of_their_mean_size": 45.7}, "B2GP-PLYP-D3(BJ) against ωB97M-V": {"on_each_member's_sign": {"agree": 3, "disagree": 0}, "on_each_pair's_order": {"agree": 2, "disagree": 0, "too_close_to_tell": 1}, "mean_difference": -0.397, "mean_absolute_difference_as_percent_of_the_mean_size": 4.0, "mean_absolute_difference_in_changes_between_members_as_percent_of_their_mean_size": 19.6}, "CCSD(T) against ωB97M-V": {"on_each_member's_sign": {"agree": 3, "disagree": 0}, "on_each_pair's_order": {"agree": 2, "disagree": 1}, "mean_difference": -0.107, "mean_absolute_difference_as_percent_of_the_mean_size": 1.6, "mean_absolute_difference_in_changes_between_members_as_percent_of_their_mean_size": 20.1}}}, {"quantity": "the adiabatic ionisation energy, in eV", "methods_and_checks": ["Single points in PySCF, in a triple-zeta basis with diffuse functions (quadruple zeta for CCSD(T)), on ωB97X-D3(BJ) structures, with a shared spin–orbit shift and, unless the value is vertical, zero-point energy. A member may never have been made. Each ion has the lowest form that any start reached. Other isomers weren't searched for, and may lie lower. The check that follows covers only the members that are marked as within it. On 23 measured adiabatic ionisation energies of transition metals' compounds (small oxides, carbonyls, Cp compounds and three monofluorides), ωB97M-V is off by a mean of 0.22 eV (2.9%), which passes the limit of 5% that was set beforehand, as do its trends."], "members": [{"member": "CoBr", "note": "In the reference determinant of B2GP-PLYP-D3(BJ), CoBr is a mixture of spins (⟨S²⟩ is 2.90, against 2.00 for a pure triplet), which makes B2GP-PLYP-D3(BJ) less sure. In B2GP-PLYP-D3(BJ), CoBr slid away from the electronic state that it started in. Its own record has more doubts.", "ωB97M-V": 8.64, "PBE0-D3(BJ)": 8.46, "r²SCAN-D4": 8.48, "B2GP-PLYP-D3(BJ)": 8.09, "CCSD(T)": 8.53}, {"member": "CoBr2", "note": "The triplet of CoBr2⁺ lies too close to its quintet to be sure of its spin.", "ωB97M-V": 10.45, "PBE0-D3(BJ)": 9.96, "r²SCAN-D4": 9.53, "B2GP-PLYP-D3(BJ)": 10.04, "CCSD(T)": 10.18}, {"member": "CoBr3", "note": "CoBr3⁺ has 1 new Br–Br contact at a bonding distance (2.30 Å). So this value isn't comparable with an intact ion's. In r²SCAN-D4 the adiabatic ionisation energy is above the vertical one, by up to 0.28 eV in electronic energy, which a method's own lowest structures and states couldn't give. These are single points on ωB97X-D3(BJ)'s, so at least one of the two values is poor there.", "ωB97M-V": 9.51, "PBE0-D3(BJ)": 9.8, "r²SCAN-D4": 10.41, "B2GP-PLYP-D3(BJ)": 9.81, "CCSD(T)": 9.82}], "agreement": {"margin": 0.05, "all methods": {"on_each_member's_sign": {"agree": 3, "disagree": 0}, "on_each_pair's_order": {"agree": 2, "disagree": 1}}, "PBE0-D3(BJ) against ωB97M-V": {"on_each_member's_sign": {"agree": 3, "disagree": 0}, "on_each_pair's_order": {"agree": 3, "disagree": 0}, "mean_difference": -0.127, "mean_absolute_difference_as_percent_of_the_mean_size": 3.4, "mean_absolute_difference_in_changes_between_members_as_percent_of_their_mean_size": 43.1}, "r²SCAN-D4 against ωB97M-V": {"on_each_member's_sign": {"agree": 3, "disagree": 0}, "on_each_pair's_order": {"agree": 2, "disagree": 1}, "mean_difference": -0.06, "mean_absolute_difference_as_percent_of_the_mean_size": 6.9, "mean_absolute_difference_in_changes_between_members_as_percent_of_their_mean_size": 100.6}, "B2GP-PLYP-D3(BJ) against ωB97M-V": {"on_each_member's_sign": {"agree": 3, "disagree": 0}, "on_each_pair's_order": {"agree": 3, "disagree": 0}, "mean_difference": -0.22, "mean_absolute_difference_as_percent_of_the_mean_size": 4.4, "mean_absolute_difference_in_changes_between_members_as_percent_of_their_mean_size": 47.0}, "CCSD(T) against ωB97M-V": {"on_each_member's_sign": {"agree": 3, "disagree": 0}, "on_each_pair's_order": {"agree": 3, "disagree": 0}, "mean_difference": -0.0233, "mean_absolute_difference_as_percent_of_the_mean_size": 2.4, "mean_absolute_difference_in_changes_between_members_as_percent_of_their_mean_size": 32.0}}}, {"quantity": "the adiabatic electron affinity, in eV", "methods_and_checks": ["Single points in PySCF, in a triple-zeta basis with diffuse functions (quadruple zeta for CCSD(T)), on ωB97X-D3(BJ) structures, with a shared spin–orbit shift and, unless the value is vertical, zero-point energy. A member may never have been made. Each ion has the lowest form that any start reached. Other isomers weren't searched for, and may lie lower. The check that follows covers only the members that are marked as within it. On 36 measured adiabatic electron affinities of transition metals' compounds (mostly oxides and carbonyls, with only two halides), ωB97M-V is off by a mean of 0.20 eV (9.8%), which passes the limit of 12% that was set beforehand, as do its trends."], "members": [{"member": "CoBr", "note": "The methods disagree on the spin of CoBr⁻: the doublet is lower in B2GP-PLYP-D3(BJ), by up to 0.02 eV. The relaxed CoBr⁻ is taken as the quartet in every method. In the reference determinant of B2GP-PLYP-D3(BJ), CoBr is a mixture of spins (⟨S²⟩ is 2.90, against 2.00 for a pure triplet), which makes B2GP-PLYP-D3(BJ) less sure. Its own record has more doubts.", "ωB97M-V": 1.37, "PBE0-D3(BJ)": 1.48, "r²SCAN-D4": 1.6, "B2GP-PLYP-D3(BJ)": 1.77, "CCSD(T)": 1.51}, {"member": "CoBr2", "ωB97M-V": 2.67, "PBE0-D3(BJ)": 2.54, "r²SCAN-D4": 2.61, "B2GP-PLYP-D3(BJ)": 2.91, "CCSD(T)": 2.62}, {"member": "CoBr3", "ωB97M-V": 4.66, "PBE0-D3(BJ)": 4.29, "r²SCAN-D4": 3.74, "B2GP-PLYP-D3(BJ)": 4.43, "CCSD(T)": 4.4}], "agreement": {"margin": 0.05, "all methods": {"on_each_member's_sign": {"agree": 3, "disagree": 0}, "on_each_pair's_order": {"agree": 3, "disagree": 0}}, "PBE0-D3(BJ) against ωB97M-V": {"on_each_member's_sign": {"agree": 3, "disagree": 0}, "on_each_pair's_order": {"agree": 3, "disagree": 0}, "mean_difference": -0.13, "mean_absolute_difference_as_percent_of_the_mean_size": 7.0, "mean_absolute_difference_in_changes_between_members_as_percent_of_their_mean_size": 14.6}, "r²SCAN-D4 against ωB97M-V": {"on_each_member's_sign": {"agree": 3, "disagree": 0}, "on_each_pair's_order": {"agree": 3, "disagree": 0}, "mean_difference": -0.25, "mean_absolute_difference_as_percent_of_the_mean_size": 13.9, "mean_absolute_difference_in_changes_between_members_as_percent_of_their_mean_size": 35.0}, "B2GP-PLYP-D3(BJ) against ωB97M-V": {"on_each_member's_sign": {"agree": 3, "disagree": 0}, "on_each_pair's_order": {"agree": 3, "disagree": 0}, "mean_difference": 0.137, "mean_absolute_difference_as_percent_of_the_mean_size": 10.0, "mean_absolute_difference_in_changes_between_members_as_percent_of_their_mean_size": 19.1}, "CCSD(T) against ωB97M-V": {"on_each_member's_sign": {"agree": 3, "disagree": 0}, "on_each_pair's_order": {"agree": 3, "disagree": 0}, "mean_difference": -0.0567, "mean_absolute_difference_as_percent_of_the_mean_size": 5.2, "mean_absolute_difference_in_changes_between_members_as_percent_of_their_mean_size": 12.2}}}, {"quantity": "the peak of the total cross section for ionisation by electrons, in Å²", "methods_and_checks": ["The binary-encounter-Bethe (BEB) model, on PySCF's Hartree–Fock orbitals with its threshold moved to DFT's ionisation energy, or on G₀W₀'s levels from ωB97X-D3(BJ). Both have core potentials beyond Ne. On 1 measured peak cross section of a transition metal's compound, BEB on Hartree–Fock's levels is off by 0.30 Å² (2.0%), but that is too few to judge."], "members": [{"member": "CoBr", "note": "Hartree–Fock settled in another electronic state than DFT's, so the sum on its levels is rougher than usual. In the reference determinant of B2GP-PLYP-D3(BJ), CoBr is a mixture of spins (⟨S²⟩ is 2.90, against 2.00 for a pure triplet), which makes B2GP-PLYP-D3(BJ) less sure. Its own record has more doubts.", "BEB on Hartree–Fock's levels": 7.52, "BEB on G₀W₀'s levels": 8.19}, {"member": "CoBr2", "BEB on Hartree–Fock's levels": 10.6, "BEB on G₀W₀'s levels": 11.3}, {"member": "CoBr3", "BEB on Hartree–Fock's levels": 13.6, "BEB on G₀W₀'s levels": 15.3}], "agreement": {"BEB on G₀W₀'s levels against BEB on Hartree–Fock's levels": {"on_each_member's_sign": {"agree": 3, "disagree": 0}, "on_each_pair's_order": {"agree": 3, "disagree": 0}, "mean_difference": 1.02, "mean_absolute_difference_as_percent_of_the_mean_size": 9.7, "mean_absolute_difference_in_changes_between_members_as_percent_of_their_mean_size": 16.9}}}, {"quantity": "the mean static electronic polarisability, in Å³", "methods_and_checks": ["ωB97M-V without its VV10 term, in PySCF, with all electrons in x2c-TZVPPall and diffuse functions. The polarisability is the electronic part alone, from the dipole in small static fields. The check that follows covers only the members that are marked as within it. On 16 measured polarisabilities (of hydrides, halides, three metallocenes and OsO4), ωB97M-V is off by a mean of 0.31 Å³ (3.6%), which passes the limit of 6% that was set beforehand, as do its trends."], "members": [{"member": "CoBr", "note": "In the reference determinant of B2GP-PLYP-D3(BJ), CoBr is a mixture of spins (⟨S²⟩ is 2.90, against 2.00 for a pure triplet), which makes B2GP-PLYP-D3(BJ) less sure. In B2GP-PLYP-D3(BJ), CoBr slid away from the electronic state that it started in.", "ωB97M-V": 8.1}, {"member": "CoBr2", "ωB97M-V": 10.8}, {"member": "CoBr3", "ωB97M-V": 16.3}]}]}